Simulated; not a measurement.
{"formula": "V2C", "space_group": "Pbcn", "property": "relaxed structure and ground state", "method": {"name": "r²SCAN", "program": "VASP 6.6.1", "in_general": "The crystal is relaxed with density functional theory in VASP, a plane-wave PAW code, using r²SCAN, a meta-GGA functional, with spin. DFT starts from a learned potential's guess (PET-MAD or PET-OMat) where that lies near the starting structure, and from the starting structure too where the guess goes far. A few collinear magnetic orders are tried wherever a moment survives, and the relaxation keeps the starting symmetry unless such an order lowers it. All this is at 0 K, for perfectly ordered crystals, without zero-point energy, spin–orbit coupling, a Hubbard U or long-range dispersion forces. VASP gives the energies, forces and stresses, and our own optimiser moves the atoms and the cell, with the stress corrected for the finite cutoff."}, "values": {"volume_Å3_per_atom": 10.8, "density_g_per_cm3": 5.84, "formation_energy_eV_per_atom": -0.565, "cohesive_energy_eV_per_atom": 6.2, "band_gap_eV": 0.0, "magnetic_order": "none"}, "structure": {"cell": {"a": 4.514, "b": 5.737, "c": 5.004}, "sites": [["V", "8d", 0.2429, 0.117, 0.0758], ["C", "4c", 0, 0.3745, 0.25]], "relaxed_in": "r²SCAN", "starting_structure": "a measured one from the Crystallography Open Database", "before_relaxation": {"space_group": "Pbcn", "cell": {"a": 4.567, "b": 5.744, "c": 5.026}, "sites": [["V", "8d", 0.247, 0.132, 0.079], ["C", "4c", 0, 0.38, 0.25]]}}, "measured": ["Measured at an unlisted temperature: a = 4.567 Å, b = 5.744 Å and c = 5.026 Å (Dopovidi Akademii Nauk Ukrains'koi RSR, Seriya A: Fiziko-Matematichni Ta Tekhnichni Nauki 41, 387, 1979; COD 1533881). The relaxed volume is 1.7% smaller. In the measured cell, the relaxed fractional coordinates put every atom within 0.09 Å of its measured place."], "notes_on_the_results": {"notes": ["Relaxed V₂C: space group Pbcn, 12 atoms in the primitive cell, 10.80 Å³ per atom, 5.84 g/cm³", "Neighbours: V has 3 C (1 at 2.00, 1 at 2.01 and 1 at 2.04 Å) and 12 V at 2.68 to 2.93 Å. C has 6 V (2 at 2.00, 2 at 2.01 and 2 at 2.04 Å) [CV₆ octahedron, angles 87 to 93°].", "Formation energy: −0.565 eV per atom, from bcc V (space group Im-3m) and graphite (space group P6_3/mmc).", "Magnetism: no moments. No lower state came from starting with parallel or opposed spins.", "Band gap (r²SCAN): none, so it is a metal. The density of states at the Fermi level, averaged over about 0.1 eV, is 0.47 per eV per atom."]}, "run_times": {"this_calculation": ["VASP, r²SCAN single point, 8 runs (12 atoms, light settings): from 2.6 min (36 k-points, spin-polarised) to 49 min (200 k-points, spin-polarised) on 4 vCPUs, summing to 1.9 h.", "VASP, r²SCAN single point, 3 runs (12 atoms): from 2.2 min to 4.2 min (both of those: 200 k-points, spin-polarised, light settings) on 16 vCPUs, summing to 9.2 min.", "The learned potential PET-OMat, finite-difference Hessian to precondition DFT's relaxation (12 atoms): 11 s on 4 vCPUs (AMD EPYC).", "VASP, r²SCAN relaxation (12 atoms, 160 k-points, 3 steps): 5.5 min on 16 vCPUs (AMD EPYC).", "VASP, r²SCAN single point with band energies (12 atoms, 350 k-points, bands at 180 k-points): 7.3 min on 16 vCPUs (Intel Xeon).", "Together these used 14 vCPU-hours."]}}